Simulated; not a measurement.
{"formula": "SiC", "crystal": "3C-SiC", "space_group": "F-43m", "property": "how much a point defect lowers the lattice thermal conductivity", "of": {"defect": "Ta on Si's site", "site": "4a (0, 0, 0)", "charge": 1, "unpaired_electrons": 0, "guest's_distance_from_that_site_in_r²SCAN_Å": 0.0, "masses_amu": {"Ta": 180.9, "Si": 28.1}, "1e20_per_cm3_as_percent_of_the_atoms": 0.1}, "series": ["Defects on Si's site in 3C-SiC, at a charge of +1, as scatterers of heat", "Ta on Si's site in 3C-SiC, at each charge, as a scatterer of heat", "Ta on Si's site in different crystals, at a charge of +1, as a scatterer of heat"], "method": {"programs": "VASP 6.6.1 for the forces, phono3py 4.13 for three-phonon scattering and the Boltzmann equation, FourPhonon 1.3 for four-phonon scattering, and our own scripts for the sum over the three lowest branches, isotope scattering (by Tamura's formula), relaxations, force constants and T-matrix", "steps": ["The defect's spin and starting structure were taken from a separate search of ours in VASP, among several structures. By that search's energies in r²SCAN, set against HSE06's band edges, this is its stable charge for Fermi levels from 0 to 2.19 eV above the valence-band top, in a gap of 2.23 eV.", "It was relaxed in r²SCAN in supercells of 64 and 216 sites, and from r²SCAN's structure in HSE06 and in PBEsol in 64, each at that method's own lattice constants, in a uniform background charge. Since one k-point can distort a defect in the small supercell, r²SCAN relaxed it there with 4 symmetric ones, and the force that one alone then leaves was taken out of the other two methods' relaxations. Its distances and stretching constants are given for the large supercell in r²SCAN, and for the small one in the other two.", "In each of those, force constants were calculated for the guest and its first neighbours, and for any far-moved or spin-bearing atoms and their neighbours, by moves of ±0.02 Å, with symmetry used for equivalent atoms. In r²SCAN's small supercell that was done for the nearest 17 atoms, out to about the second neighbours, and every method takes the outer ones' part from there. HSE06 and PBEsol take the change from the small supercell to the large one from r²SCAN. Further out, to about 8 Å, the change in the force constants comes from the defect's strain and the pure crystal's third-order constants.", "Each phonon's rate of scattering is the T-matrix's, which holds to all orders for one defect in an endless crystal (after Mingo and others, 2010). It's averaged over the defect's orientations, multiplied by the concentration, and added to the phonon's other rates. A rate that is given for a frequency is a weighted mean over the phonons within about 12% of it, each scaled to it as the fourth power (or within about 20% and as the square, for the pure crystal's). So near a sharp resonance it can be far from the rate at that very frequency. Mass and bonds interfere, so their separate parts don't add up to the whole. A resonance here is a frequency at which one scattering channel's phase shift rises through an odd multiple of π/2, where that channel scatters as strongly as it can. It may be sharp or very broad, and is counted only if the shift goes on by at least 0.1π before it falls back. The shifts are found with the crystal's spectrum smoothed over about 0.2% of its highest frequency, so a resonance that needs a sharper feature of that spectrum, such as a flat band's edge, isn't counted. In 200 tests on coarser grids of frequencies and wavevectors, 96% gave the same result within 3%. In the others the lowest resonance moved by up to 60%, or was found on only one grid.", "The pure crystal was relaxed in each method, at 0 K and with no thermal expansion. HSE06's was relaxed in r²SCAN with the hybrid's change in the forces and stress added, as found in a supercell of 64 atoms.", "Its harmonic force constants come from moving each atom by ±0.02 Å, in r²SCAN in a supercell of 216 atoms. HSE06's and PBEsol's are those, plus the method's own difference from r²SCAN in 64 atoms. Each supercell has one k-point, away from Γ, and a cutoff of 420 eV. The dipoles' long-range part has VASP's Born charges in PBEsol, and the electronic permittivity in r²SCAN from our DFT code. It's multiplied by 1.02 in HSE06 and 0.92 in PBEsol, as fitted to their distant force constants.", "Its third- and fourth-order constants were fitted to the forces in small, randomly shaken supercells, in r²SCAN and in PBEsol. HSE06 has no fit of its own. It takes r²SCAN's, with the third order multiplied by 1.02, the ratio of the two methods' cubic forces in one shaken supercell.", "The conductivity is the lattice's alone, with three-phonon, four-phonon and natural isotope scattering, and is a mean over directions unless one is named. Relaxation times were summed over a mesh of 29,791 wavevectors, except in the three lowest branches, which our own script summed over 6,000 distinct ones that crowd towards Γ. There the three- and four-phonon rates are interpolated, with the three-phonon ones near Γ calculated on meshes two and four times as fine. For longer waves than were calculated, both are taken to fall as the square of the frequency. What the full solution of the Boltzmann equation adds to the relaxation times' result was taken from a mesh of 9,261 wavevectors, and the tunnelling between branches was added."], "known_error": "This method missed our pass mark against measurements at 300 K. For 11 impurities that give few free carriers, r²SCAN's added thermal resistivity is typically off by a factor of 1.6, either way, where the mark was 1.5. The worst three are off by 2.5 to 3, and the conductivity itself typically by 22%. Of 21 pairs of their samples that differ clearly, 15 are in the right order. A twelfth impurity gave no result. It's much worse for dopants that give free carriers. For five in Si, 3C-SiC and GaN, the measured added resistivity is typically four times r²SCAN's, and can be far more, probably because the carriers' own scattering is left out. So these values aren't those of a crystal with that many free carriers. The change in the force constants is cut off beyond the nearest atoms, in every method alike. Against r²SCAN's own forces for a frozen sound wave, on ten dopants, that put the bonds' part of the scattering off by about 10% in the middle of the acoustic band, and by a typical factor of 1.5 (2.7 at worst) at the lowest frequencies tested, either way. Against published calculations of 12 defects, r²SCAN's added resistivity is within 40% for nine. For three shallow dopants it's about two to four times smaller than theirs, which we haven't explained."}, "results": {"r²SCAN": {"mean_conductivity_at_300_K_without_free_carriers_W_per_m_K": {"pure": 477, "1e17 per cm³": 470, "1e18 per cm³": 434, "1e19 per cm³": 329, "1e20 per cm³": 146, "1e21 per cm³": 34.5}, "defects_per_cm3_that_lower_it_by": {"a tenth": 1.2e+18, "half": 3.2e+19}, "with_1e20_defects_per_cm3": {"fall_at_300_K_percent": 69, "added_thermal_resistivity_at_300_K_m_K_per_kW": 4.8, "conductivity_at_300_K_with_part_of_the_scattering_W_per_m_K": {"the change of mass alone": 158, "the change of the bonds alone": 307}, "other_conductivities_W_per_m_K": {"at 200 K": {"pure": 921, "with_defects": 175}, "at 400 K": {"pure": 317, "with_defects": 125}, "at 600 K": {"pure": 190, "with_defects": 96.0}, "with boundaries that limit free paths to 20 nm, at 300 K": {"pure": 37.9, "with_defects": 29.9}, "with boundaries that limit free paths to 100 nm, at 300 K": {"pure": 115, "with_defects": 63.2}, "with boundaries that limit free paths to 1000 nm, at 300 K": {"pure": 282, "with_defects": 93.7}}, "below_which_half_of_the_heat_is_carried_by_relaxation_times_at_300_K": {"frequency_THz": {"pure": 5.7}, "free_path_nm": {"pure": 470}}, "mean_scattering_rates_of_phonons_at_300_K_per_ns": {"2 THz": {"by_the_defects": 3.6, "by_their_mass_alone": 3.1, "by_their_bonds_alone": 0.15, "in_the_pure_crystal": 1.9}, "3 THz": {"by_the_defects": 58, "by_their_mass_alone": 37, "by_their_bonds_alone": 0.8, "in_the_pure_crystal": 9.2}, "4 THz": {"by_the_defects": 890, "by_their_mass_alone": 570, "by_their_bonds_alone": 2.7, "in_the_pure_crystal": 8.1}, "6 THz": {"by_the_defects": 120, "by_their_mass_alone": 140, "by_their_bonds_alone": 18, "in_the_pure_crystal": 25}, "8 THz": {"by_the_defects": 86, "by_their_mass_alone": 66, "by_their_bonds_alone": 71, "in_the_pure_crystal": 28}, "12 THz": {"by_the_defects": 72, "by_their_mass_alone": 62, "by_their_bonds_alone": 28, "in_the_pure_crystal": 100}}}, "lowest_resonance": {"frequency_THz": 4.0}, "the_guest's_neighbours": [{"to": "4 C", "distance_Å": 2.02, "stretching_constant_eV_per_Å2": 17.5}], "Si's_neighbours_in_the_pure_crystal": [{"to": "4 C", "distance_Å": 1.89, "stretching_constant_eV_per_Å2": 10.0}], "principal_stiffnesses_against_moving_that_atom_alone_eV_per_Å2": {"Ta": [34.2, 34.2, 34.2], "Si in the pure crystal": [26.3, 26.3, 26.3]}}, "HSE06": {"mean_conductivity_at_300_K_without_free_carriers_W_per_m_K": {"pure": 517, "1e17 per cm³": 509, "1e18 per cm³": 469, "1e19 per cm³": 350, "1e20 per cm³": 152, "1e21 per cm³": 35.4}, "defects_per_cm3_that_lower_it_by": {"a tenth": 1.1e+18, "half": 3e+19}, "with_1e20_defects_per_cm3": {"fall_at_300_K_percent": 71, "added_thermal_resistivity_at_300_K_m_K_per_kW": 4.7, "conductivity_at_300_K_with_part_of_the_scattering_W_per_m_K": {"the change of mass alone": 164, "the change of the bonds alone": 319}, "other_conductivities_W_per_m_K": {"at 200 K": {"pure": 986, "with_defects": 180}, "at 400 K": {"pure": 344, "with_defects": 130}, "at 600 K": {"pure": 207, "with_defects": 101}, "with boundaries that limit free paths to 20 nm, at 300 K": {"pure": 39.1, "with_defects": 30.8}, "with boundaries that limit free paths to 100 nm, at 300 K": {"pure": 121, "with_defects": 65.8}, "with boundaries that limit free paths to 1000 nm, at 300 K": {"pure": 305, "with_defects": 98.1}}, "below_which_half_of_the_heat_is_carried_by_relaxation_times_at_300_K": {"frequency_THz": {"pure": 5.8}, "free_path_nm": {"pure": 510}}, "mean_scattering_rates_of_phonons_at_300_K_per_ns": {"2 THz": {"by_the_defects": 3.7, "by_their_mass_alone": 3.1, "by_their_bonds_alone": 0.17, "in_the_pure_crystal": 1.9}, "3 THz": {"by_the_defects": 62, "by_their_mass_alone": 37, "by_their_bonds_alone": 0.88, "in_the_pure_crystal": 8.5}, "4 THz": {"by_the_defects": 890, "by_their_mass_alone": 560, "by_their_bonds_alone": 3.0, "in_the_pure_crystal": 7.4}, "6 THz": {"by_the_defects": 120, "by_their_mass_alone": 150, "by_their_bonds_alone": 20, "in_the_pure_crystal": 22}, "8 THz": {"by_the_defects": 87, "by_their_mass_alone": 67, "by_their_bonds_alone": 79, "in_the_pure_crystal": 28}, "12 THz": {"by_the_defects": 72, "by_their_mass_alone": 63, "by_their_bonds_alone": 28, "in_the_pure_crystal": 91}}}, "lowest_resonance": {"frequency_THz": 4.0}, "the_guest's_neighbours": [{"to": "4 C", "distance_Å": 2.01, "stretching_constant_eV_per_Å2": 18.1}], "Si's_neighbours_in_the_pure_crystal": [{"to": "4 C", "distance_Å": 1.88, "stretching_constant_eV_per_Å2": 10.5}], "principal_stiffnesses_against_moving_that_atom_alone_eV_per_Å2": {"Ta": [34.9, 34.9, 34.9], "Si in the pure crystal": [27.0, 27.0, 27.0]}}, "PBEsol": {"mean_conductivity_at_300_K_without_free_carriers_W_per_m_K": {"pure": 463, "1e17 per cm³": 456, "1e18 per cm³": 419, "1e19 per cm³": 314, "1e20 per cm³": 139, "1e21 per cm³": 32.9}, "defects_per_cm3_that_lower_it_by": {"a tenth": 1.1e+18, "half": 3.1e+19}, "with_1e20_defects_per_cm3": {"fall_at_300_K_percent": 70, "added_thermal_resistivity_at_300_K_m_K_per_kW": 5.1, "conductivity_at_300_K_with_part_of_the_scattering_W_per_m_K": {"the change of mass alone": 151, "the change of the bonds alone": 287}, "other_conductivities_W_per_m_K": {"at 200 K": {"pure": 892, "with_defects": 167}, "at 400 K": {"pure": 306, "with_defects": 118}, "at 600 K": {"pure": 182, "with_defects": 90.1}, "with boundaries that limit free paths to 20 nm, at 300 K": {"pure": 37.5, "with_defects": 29.4}, "with boundaries that limit free paths to 100 nm, at 300 K": {"pure": 113, "with_defects": 61.8}, "with boundaries that limit free paths to 1000 nm, at 300 K": {"pure": 279, "with_defects": 91.2}}, "below_which_half_of_the_heat_is_carried_by_relaxation_times_at_300_K": {"frequency_THz": {"pure": 5.5}, "free_path_nm": {"pure": 510}}, "mean_scattering_rates_of_phonons_at_300_K_per_ns": {"2 THz": {"by_the_defects": 4.6, "by_their_mass_alone": 3.7, "by_their_bonds_alone": 0.2, "in_the_pure_crystal": 2.6}, "3 THz": {"by_the_defects": 93, "by_their_mass_alone": 51, "by_their_bonds_alone": 1.1, "in_the_pure_crystal": 8.7}, "4 THz": {"by_the_defects": 750, "by_their_mass_alone": 690, "by_their_bonds_alone": 3.7, "in_the_pure_crystal": 7.2}, "6 THz": {"by_the_defects": 100, "by_their_mass_alone": 120, "by_their_bonds_alone": 26, "in_the_pure_crystal": 25}, "8 THz": {"by_the_defects": 90, "by_their_mass_alone": 65, "by_their_bonds_alone": 75, "in_the_pure_crystal": 32}, "12 THz": {"by_the_defects": 79, "by_their_mass_alone": 68, "by_their_bonds_alone": 28, "in_the_pure_crystal": 100}}}, "lowest_resonance": {"frequency_THz": 3.8}, "the_guest's_neighbours": [{"to": "4 C", "distance_Å": 2.02, "stretching_constant_eV_per_Å2": 17.4}], "Si's_neighbours_in_the_pure_crystal": [{"to": "4 C", "distance_Å": 1.89, "stretching_constant_eV_per_Å2": 10.1}], "principal_stiffnesses_against_moving_that_atom_alone_eV_per_Å2": {"Ta": [33.0, 33.0, 33.0], "Si in the pure crystal": [25.2, 25.2, 25.2]}}}, "agreement": "At 300 K, 1e20 of these defects per cm³ lower the mean conductivity by 69% in r²SCAN, 71% in HSE06 and 70% in PBEsol. So the methods agree closely on the added resistivity, whose largest value is 1.08 times the smallest. Beside that of the Si that it replaces, the guest's mean stiffness is 30% higher in r²SCAN, 29% higher in HSE06 and 31% higher in PBEsol. In every method the change of mass alone scatters more than that of the bonds. The lowest resonance is at 4.0 THz in r²SCAN, 4.0 THz in HSE06 and 3.8 THz in PBEsol.", "structure": {"host": {"cell_in_Å": {"r²SCAN": {"a": 4.354}, "HSE06": {"a": 4.344}, "PBEsol": {"a": 4.358}}, "sites_in_r²SCAN": [["Si", "4a", 0.0, 0.0, 0.0], ["C", "4c", 0.25, 0.25, 0.25]], "starting_structure": "a measured one from the Crystallography Open Database"}, "the_guest's_place_in_r²SCAN_as_fractions_of_the_cell": [0.001, 0.001, 0.999], "nearby_atoms_in_r²SCAN_in_Å_from_the_guest_with_x_along_a_and_y_in_the_plane_of_a_and_b": [["Ta", 0.0, 0.0, 0.0], ["C", 1.16, 1.16, 1.17], ["C", -1.17, -1.17, 1.17], ["C", -1.17, 1.16, -1.16], ["C", 1.16, -1.17, -1.16], ["Si", 2.21, 2.21, -0.01], ["Si", -2.22, -2.22, -0.01], ["Si", -2.22, -0.01, -2.21], ["Si", 0.01, 2.21, -2.21], ["Si", 2.21, -0.01, 2.22], ["Si", 0.01, -2.22, 2.22], ["Si", 2.21, -2.22, 0.01], ["Si", -0.01, -2.22, -2.21], ["Si", 2.21, 0.01, -2.21], ["Si", -2.22, 2.21, 0.01], ["Si", -2.22, 0.01, 2.22], ["Si", -0.01, 2.21, 2.22]]}, "notes": {"on all the methods": ["These values are for this defect alone, spread at random, with no clusters or precipitates. The higher concentrations may be far more than the crystal can dissolve.", "A charged defect comes with free carriers or with other defects that balance its charge, and their own scattering is left out, as is any heat that carriers conduct. For a shallow dopant, the free carriers can scatter more than the dopant does.", "The charge's pull on the ions is included only within the supercell. In 16 tests in r²SCAN, carrying it on to 11 Å by Coulomb's law typically raised the added resistivity by about 10% (from −4 to +21%), so it's probably a little low here, unless other charges screen that pull. The rates at the lowest frequencies typically rose by half, and at most nearly threefold, while some others fell. In 56 more tests it moved the lowest resonance by over 10% in about a tenth, and at most by a factor of two.", "Spin–orbit coupling is left out.", "In r²SCAN, the added resistivity at 1e20 per cm³ changes by 7.7% without the finest mesh of wavevectors, by relaxation times, and by 3.1% if the second neighbours' own force constants come from the strain alone.", "In the small supercell, one k-point leaves a force of up to 0.21 eV/Å in r²SCAN on the structure that was relaxed with several. So the defect feels its periodic images strongly there, and the other methods' differences from r²SCAN are less sure.", "The pure crystal's own force constants and scattering rates were calculated once beforehand, in 93 core-hours, which the runs below leave out.", "VASP prints its BRMIX warning once in a charged cell's first, rough run, since that starts from neutral atoms' density. That one is harmless."]}, "run_times": ["r²SCAN relaxation in VASP, 2 runs (64 to 216 atoms): 200 to 454 s each on 32 vCPUs (AMD EPYC, Intel Xeon).", "r²SCAN relaxation in VASP (64 atoms): 32 s on 16 vCPUs (Intel Xeon).", "r²SCAN force constants in VASP (64 atoms): 457 s on 16 vCPUs (Intel Xeon).", "the change in the force constants, and the supercell's stability, 4 runs: 2 s each on 4 vCPUs (AMD EPYC).", "r²SCAN force constants in VASP, 2 runs (216 atoms): 674 to 1,768 s each on 32 vCPUs (Intel Xeon).", "the T-matrix, and the Boltzmann equation in phono3py, 3 runs: 283 to 608 s each on 16 vCPUs (AMD EPYC, Intel Xeon).", "the scattering's phase shifts, for any resonances, 3 runs: 76 to 100 s each on 16 vCPUs (AMD EPYC).", "HSE06 relaxation in VASP (64 atoms): 230 s on 16 vCPUs (AMD EPYC).", "HSE06 force constants in VASP (64 atoms): 789 s on 16 vCPUs (AMD EPYC).", "PBEsol relaxation in VASP (64 atoms): 37 s on 16 vCPUs (Intel Xeon).", "PBEsol force constants in VASP (64 atoms): 78 s on 16 vCPUs (Intel Xeon)."]}